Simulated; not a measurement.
{"formula": "Ge2SeS", "space_group": "Pmc2_1", "property": "point defect", "of": {"defect": "S on Se's site"}, "method": {"name": "HSE06 supercell at one k-point, with the atoms held where r²SCAN+rVV10 left them after a search in PBEsol, and corrected for its size", "program": "VASP 6.6.1, with our DFT code for the band gap and the permittivities, and pydefect 0.10.1 for the correction", "known_error": "This sort of defect wasn't checked systematically, but donors' levels deeper than 0.1 eV were 0.3 eV from measured ones on average, and anion vacancies' 0.5 eV."}, "notes": ["Charges from +2 to −2 were calculated, in a supercell of 48 atoms whose images lie 9.7 Å apart. There, at one mean-value k-point, away from Γ, VASP relaxed 14 defect structures with PBEsol, and then, with r²SCAN+rVV10, the best at each charge that the defect held. A relaxation stops, often at its first step in the second functional, once it is predicted to gain under 4 meV more in the first or 8 meV in the second, and that gain is counted. One that runs out of steps may have up to 50 meV left. The size correction (after Kumagai and Oba) uses a static permittivity of 17 to 22 by axis.", "VASP then ran HSE06 on one of the defect's structures and on the perfect cell, with the atoms held. Those are the states that were stable in r²SCAN or might become so, and the hybrid hasn't tested any other charge. The valence-band top is the perfect cell's highest level, moved by r²SCAN's step from its k-point to the true top, and the gap of 1.6 eV is HSE06's by our DFT code.", "An electron that might trap itself beside it wasn't sought. Only the nearest neighbours are listed, so longer bonds may be left out.", "The remaining notes are on the crystal's structure and ground state.", "The gap in r²SCAN+rVV10 is typically 20 to 30% too narrow, by our tests."], "values": {"host_band_gap_eV": 1.55, "stable_charges": [0], "transition_levels": []}, "structure": {"cell": {"a": 3.703, "b": 4.499, "c": 10.748}, "sites": [["Ge", "2a", 0, 0.1086, 0], ["Ge", "2b", 0.5, 0.3558, 0.2485], ["Se", "2a", 0, 0.2617, 0.7685], ["S", "2b", 0.5, 0.2392, 0.4682]], "relaxed_in": "r²SCAN+rVV10", "starting_structure": "a calculated one from the Materials Project"}, "ground_state": {"method": "r²SCAN+rVV10", "program": "our DFT code", "energy_above_hull_meV_per_atom": 31, "magnetic_order": "none"}, "notes_on_the_results": {"notes": ["The defect is neutral at every Fermi level, with no level found in the gap. No positive state was found to be stable in the gap. No negative state was found to be stable in the gap.", "Counting from the valence-band top, the study from r²SCAN+rVV10's energies, in the same gap, has no level in the gap.", "At a charge of 0, it has 3 Ge at 2.42 Å, where Se had 3 Ge at 2.54 to 2.58 Å."]}, "run_times": {"this_property": ["Our DFT code, r²SCAN single point, 2 runs (8 atoms): 10 s (60 k-points) and 10 s (210 k-points) on 4 vCPUs (Intel Xeon 6975P-C).", "Our DFT code, r²SCAN single point with band energies, 5 runs (8 atoms): from 6 s (60 k-points, bands at 10 k-points) to 17 s (60 k-points, bands at 84 k-points) on 4 vCPUs, summing to 50 s.", "Our DFT code, HSE06 single point with band energies (8 atoms, 96 k-points, bands at 4 k-points): 69 s on 16 vCPUs (AMD EPYC).", "Our DFT code, r²SCAN DFPT Γ-point phonons, permittivity and Born charges with their ground state (8 atoms, 120 k-points, 360-point k-mesh for the density and further k-points of its own for the field's response): 1.8 min on 16 vCPUs (AMD EPYC).", "pydefect, finite-size charge corrections, 15 runs: 2 s each on 4 vCPUs (AMD EPYC), summing to 30 s.", "Its runs, timed or not, include those on the perfect crystal, and the semilocal search for the defect's structures."]}}